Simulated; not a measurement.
{"formula": "CuFe(PO4)2", "space_group": "R3", "property": "band gap and magnetic moments under pressure", "method": {"name": "r²SCAN+U (U = 2.5 eV on Fe), from cells of slightly less and more volume with the shape and atoms relaxed, at 0 K", "program": "dft", "known_error": "In our tests of r²SCAN on nine mostly stiff crystals without moments, the gap's dE/d ln V was on average 1.0 eV from the measured one and its dE/dP 7 meV per GPa, though a soft crystal's error per GPa can be many times that, and those tests say nothing of a magnet's slopes."}, "notes": ["The remaining notes are on the crystal's structure and ground state.", "r²SCAN binds monovalent Cu in oxides too weakly against divalent Cu and the metal, by about 0.1 eV for each Cu atom in our test against measurement. So it makes Cu₂O unstable against CuO and Cu, though the real one is stable.", "r²SCAN+U can choose the wrong magnetic order, or give one to a crystal that really has none."], "caution": "Some of these results are doubtful; see the notes after them.", "structure": {"cell": {"a": 8.511, "c": 20.218}, "sites": [["Cu", "3a", 0, 0, 0], ["Cu", "3a", 0, 0, 0.1423], ["Cu", "3a", 0, 0, 0.5002], ["Fe", "3a", 0, 0, 0.3551], ["Fe", "3a", 0, 0, 0.6451], ["Fe", "3a", 0, 0, 0.8556], ["P", "9b", 0.0011, 0.2989, 0.7509], ["P", "9b", 0.0013, 0.7058, 0.2486], ["O", "9b", 0.0093, 0.204, 0.8127], ["O", "9b", -0.0026, 0.7981, 0.1853], ["O", "9b", 0.0165, 0.812, 0.3104], ["O", "9b", 0.0209, 0.8384, 0.9263], ["O", "9b", 0.1387, 0.4632, 0.3555], ["O", "9b", 0.1576, 0.4988, 0.0934], ["O", "9b", 0.1656, 0.6738, 0.24], ["O", "9b", 0.1732, 0.4888, 0.7402]], "relaxed_in": "r²SCAN+U (U = 2.5 eV on Fe)", "starting_structure": "a calculated one from the Alexandria database"}, "values": {"gap_slope_with_pressure_meV_per_GPa": 24.2, "gap_slope_with_log_volume_eV": -3.19, "least_direct_gap_slope_with_log_volume_eV": null, "log_moment_slope_with_log_volume": -0.12, "hydrostatic_bulk_modulus_GPa": 131}, "ground_state": {"method": "r²SCAN+U", "program": "dft", "energy_above_hull_meV_per_atom": 89, "band_gap_eV": 0.33, "magnetic_order": "ferrimagnetic"}, "notes_on_the_results": {"notes": ["With 1% less and more volume (steps of 0.01 in ln V), and the shape and atoms relaxed, in the same magnetic order, the pressure changes by +1.35 and −1.28 GPa, which is a bulk modulus of 131 GPa. Each 1% of volume changes a by 0.27% and c by 0.46%.", "The r²SCAN+U gap changes by +33 meV when squeezed and by −31 meV when stretched, so dE/d ln V is −3.19 eV and dE/dP is 24.2 meV per GPa.", "The least direct gap changes by +16 meV when squeezed and by −33 meV when stretched. Those make no single slope. The squeezed side alone gives a dE/d ln V of −1.64 eV and the stretched side −3.27, and neither counts as a result.", "The integral of the spin density's size, which is 0.52 μB per atom, changes by +0.12% when squeezed and by −0.12% when stretched, so d ln m/d ln V is −0.12. The net moment doesn't change.", "The remaining notes are on the crystal's structure and ground state.", "Another structure of this formula, one from Alexandria in space group P2_1/m, lies 34 meV per atom below the crystal.", "The crystal has moments on Cu, which has no U, and in our tests on such compounds the gap in r²SCAN+U was typically a third of HSE06's."]}, "run_times": {"this_property": ["r²SCAN+U relaxation in a fixed cell, 5 runs (36 atoms, 98 k-points, spin-polarised): from 42 s (1 step) to 2.7 min (5 steps) on 16 vCPUs (Intel Xeon), summing to 7.5 min.", "r²SCAN+U single point with band energies, 3 runs (36 atoms, 98 k-points, spin-polarised): from 71 s to 1.8 min (both of those: bands at 33 k-points) on 16 vCPUs (Intel Xeon), summing to 4.2 min.", "Together these used 3.1 vCPU-hours."]}}